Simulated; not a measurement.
{"material": "amorphous SiO₂/largely crystalline HfO₂ with an oxide layer of 50% Al and 50% W", "family": "dipole layers between amorphous silica and largely crystalline hafnia", "design": {"dopant": "Al", "codopant": "W", "share": 50}, "added_cations_1e14_per_cm2": {"Al": 3.63, "W": 3.63}, "method": "Learned potentials made this structure. NEP89 quenched the two films, and PET-MAD relaxed them, and then, with every mass set to 25 u, melted the middle of the stack at 5000 K, held it at 3200 K for 4.5 ps, cooled it to 1400 K in 9 ps and then to 100 K, and relaxed it. r²SCAN at 500 eV (PAW, Γ point, dipole correction) then relaxed it for up to 12 steps, towards 0.12 eV/Å. Atoms tagged 0 stayed where the potentials put them, and those tagged 2 moved as one body. The undoped stacks' and crystalline oxides' values were calculated beforehand in the DFT code, with the same PAW files. A threshold shift is the vacuum step of a blank, which is the same stack with a layer of HfO₂, less this stack's.", "check_against_measurements": "This method missed its check: for six elements, differences between mean shifts were 0.32 V off, where 0.25 was allowed and predicting no change gives 0.44. That supports a large change's direction, and not its size. The other quantities are unchecked. Measured with Al alone, in other stacks: +40 mV for each 10¹⁴/cm² (Suarez-Segovia et al., IEEE Electron Device Letters), and +0.12 V for 0.56 nm of its oxide (Zheng et al., IEEE Transactions on Electron Devices, 2022). No measured shift was compared for W.", "limits": "There is no silicon channel, gate metal or fixed charge, and the layer was put at the interface by hand. The potentials have no explicit long-range electrostatics. PET-MAD's energies favour large dipoles more than r²SCAN's do, so it probably exaggerates differences between layers. The slab's free faces can set its gap. The melt's height is fixed by an assumed volume for each oxide, which the added thickness mostly repeats.", "note": "This is one small glass. Its step scatters from glass to glass by 0.6 to 1.2 V, depending on the layer, so only the mean of many is a prediction. A state's shares are as the DFT code divides it among the atoms, and another division would give other shares.", "zero_of_the_shifts": "The blank only adds HfO₂ to HfO₂, which should shift nothing, yet its vacuum step lies 0.26 ± 0.05 V from that of the stack with no layer, for an unknown cause. So the zero of these shifts is unsure by about that much, and those from the blank were mostly more negative than the measured ones.", "threshold_shift_of_all_cells_V": {"mean": 0.095, "standard_error": 0.073, "cells": 124, "mean_from_the_stack_with_no_layer": 0.362}, "r2SCAN": {"vacuum_step_hafnia_less_silica_eV": -2.368, "slab_gap_eV": 2.609, "highest_filled_state_shares": {"O": 0.95, "Si": 0.01, "Hf": 0.03, "W": 0.01, "Al": 0.0}, "lowest_empty_state_shares": {"O": 0.4, "Si": 0.0, "Hf": 0.08, "W": 0.52, "Al": 0.0}, "threshold_shift_V": 0.444, "largest_force_left_eV_per_angstrom": 0.055, "dopants": {"Al": {"effective_coordination_number": 4.1, "oxygen_bond_angstrom": 1.792, "share_of_its_oxygens_on_Si": 0.33, "share_of_its_oxygens_on_Hf": 0.61}, "W": {"effective_coordination_number": 4.66, "oxygen_bond_angstrom": 1.834, "share_of_its_oxygens_on_Si": 0.2, "share_of_its_oxygens_on_Hf": 0.6}}, "Si_O_Si_bridges": 41, "oxygens_on_one_Si": 14, "O_O_bonds": 0}, "structure_from_the_learned_potentials": {"cell_angstrom": [10.5, 10.5, 30.0], "elements": "O O O O O Si O Si O O O O Si O Si O Si O Si O O O O Si O Si Si Si O Si O O O Si O Si Si O Si Si O O Si O O Si O Si O O O O O O O Si Si O O O O Si O O O O O O Si O O Si O O O O Hf O Hf Hf Hf Hf O O O O O O O Hf O O O O O O Hf O Hf Hf O O O O O O Hf O O O O Hf O Hf O O O Hf O Hf O O O O Hf O O O O O Hf Hf Hf O O Hf Hf O O Hf O Hf Hf Hf W W O O O O Al O O Al O Al O O O O O O O O Al W O O W O", "tags": "11101000101010011001111111101001000111111101001000110011101000000100001011211122222121222121112122121111212211212121222222112212221211111211211211111111111111111111111111", "positions_angstrom": [[4.354, 1.94, 10.503], [2.322, 8.05, 10.41], [7.14, 0.168, 10.341], [7.817, 4.798, 8.263], [9.207, 6.953, 11.994], [1.522, 1.25, 6.512], [5.402, 3.393, 8.006], [4.64, 0.647, 6.643], [4.425, 8.373, 15.237], [2.52, 8.545, 5.692], [4.258, 4.498, 10.082], [1.077, 5.396, 6.992], [4.328, 0.527, 9.71], [9.558, 6.74, 8.224], [8.636, 4.002, 7.106], [9.406, 0.97, 9.344], [2.172, 8.447, 12.001], [3.071, 0.876, 6.398], [10.462, 2.067, 8.865], [1.641, 10.038, 12.122], [1.012, 7.801, 12.966], [7.73, 7.005, 9.852], [6.491, 0.171, 12.916], [9.472, 5.355, 11.947], [4.593, 3.9, 15.522], [0.985, 7.297, 14.534], [6.282, 9.918, 11.533], [1.106, 8.886, 6.409], [8.578, 4.754, 13.152], [4.436, 5.568, 6.011], [0.708, 10.421, 5.949], [0.611, 2.798, 10.19], [4.964, 9.688, 6.009], [10.241, 6.297, 6.804], [1.336, 2.779, 5.906], [7.247, 0.944, 16.459], [3.909, 7.293, 14.152], [8.98, 1.032, 11.99], [4.212, 3.371, 11.29], [8.726, 0.254, 10.597], [3.556, 8.12, 12.764], [9.162, 4.916, 10.406], [2.011, 4.146, 6.539], [1.764, 0.512, 14.745], [1.316, 8.785, 8.036], [4.153, 4.334, 8.49], [2.684, 3.435, 11.812], [5.995, 3.208, 6.481], [0.04, 7.7, 6.026], [4.352, 5.691, 7.631], [0.621, 8.431, 15.632], [6.913, 8.429, 11.784], [7.597, 3.036, 6.376], [9.241, 5.176, 6.137], [2.902, 10.335, 9.37], [1.107, 3.335, 11.643], [8.269, 7.912, 11.082], [9.753, 3.099, 7.847], [9.219, 9.189, 10.702], [5.626, 4.54, 5.616], [3.855, 8.33, 7.931], [4.02, 8.399, 6.301], [4.667, 7.1, 5.565], [5.421, 1.825, 5.877], [1.115, 1.322, 8.057], [4.846, 9.916, 10.802], [2.792, 3.655, 7.892], [5.012, 0.698, 8.227], [2.661, 8.774, 8.953], [3.067, 4.83, 5.497], [0.481, 4.759, 12.084], [8.626, 5.834, 9.192], [2.635, 8.273, 17.537], [5.128, 3.874, 18.478], [2.277, 1.988, 24.502], [0.271, 7.906, 18.528], [2.245, 1.347, 18.964], [8.972, 3.11, 20.551], [7.526, 8.386, 24.075], [2.275, 5.8, 22.98], [0.526, 8.387, 24.078], [0.526, 3.136, 24.077], [7.527, 6.913, 22.687], [9.441, 0.25, 20.659], [0.526, 9.638, 22.493], [5.193, 3.656, 12.53], [0.527, 1.665, 22.687], [5.777, 7.241, 24.501], [0.527, 4.388, 22.495], [4.11, 9.336, 20.352], [9.274, 9.68, 24.448], [0.869, 10.339, 18.395], [2.223, 5.115, 20.651], [0.614, 2.494, 19.276], [9.275, 1.988, 24.501], [5.009, 8.408, 18.624], [4.027, 8.386, 24.078], [7.525, 1.663, 22.687], [4.228, 4.352, 20.333], [5.775, 5.8, 22.979], [8.303, 3.276, 18.089], [0.338, 5.468, 18.908], [5.515, 0.266, 20.829], [9.659, 10.43, 14.087], [2.276, 7.239, 24.503], [8.523, 5.683, 16.732], [5.775, 0.55, 22.977], [9.276, 7.239, 24.503], [6.087, 3.075, 20.626], [2.276, 8.151, 20.332], [4.024, 4.386, 22.496], [0.522, 9.344, 20.314], [7.526, 9.637, 22.491], [2.109, 6.64, 18.868], [4.024, 9.636, 22.494], [2.719, 2.26, 17.187], [2.274, 9.681, 24.451], [2.275, 0.551, 22.978], [0.526, 6.914, 22.688], [9.276, 0.551, 22.976], [5.776, 1.99, 24.502], [5.775, 4.432, 24.453], [5.833, 8.185, 20.783], [7.323, 0.727, 19.35], [7.526, 3.135, 24.078], [4.026, 1.664, 22.688], [7.547, 1.446, 14.972], [4.026, 6.912, 22.691], [7.524, 4.387, 22.494], [2.273, 4.431, 24.454], [9.172, 6.7, 19.178], [9.276, 5.8, 22.978], [7.526, 9.495, 20.392], [4.086, 6.271, 19.446], [3.563, 2.485, 19.95], [9.123, 1.69, 18.904], [5.545, 1.798, 19.172], [9.275, 4.429, 24.451], [2.218, 0.208, 20.753], [6.786, 4.262, 17.278], [5.776, 9.681, 24.45], [0.26, 4.151, 20.419], [4.51, 9.263, 16.946], [4.026, 3.135, 24.079], [8.931, 4.963, 15.074], [0.709, 0.515, 13.402], [5.861, 6.258, 17.521], [8.684, 0.707, 17.208], [6.282, 2.102, 17.204], [1.864, 3.843, 15.046], [5.498, 4.501, 14.053], [10.333, 6.144, 14.672], [9.298, 8.228, 20.57], [8.038, 0.711, 13.503], [4.003, 0.201, 18.587], [7.521, 4.178, 20.676], [7.002, 4.448, 15.132], [0.702, 2.237, 12.817], [9.27, 5.589, 20.897], [2.483, 6.698, 14.747], [5.89, 5.582, 20.872], [4.947, 6.125, 13.891], [9.685, 3.51, 15.486], [7.499, 7.954, 18.918], [1.014, 8.918, 17.241], [2.97, 3.84, 16.325], [6.213, 10.173, 16.598], [7.466, 5.383, 19.174], [5.948, 6.771, 19.238], [2.608, 5.24, 17.417]]}, "structure_after_r2SCAN": {"cell_angstrom": [10.5, 10.5, 30.0], "elements": "O O O O O Si O Si O O O O Si O Si O Si O Si O O O O Si O Si Si Si O Si O O O Si O Si Si O Si Si O O Si O O Si O Si O O O O O O O Si Si O O O O Si O O O O O O Si O O Si O O O O Hf O Hf Hf Hf Hf O O O O O O O Hf O O O O O O Hf O Hf Hf O O O O O O Hf O O O O Hf O Hf O O O Hf O Hf O O O O Hf O O O O O Hf Hf Hf O O Hf Hf O O Hf O Hf Hf Hf W W O O O O Al O O Al O Al O O O O O O O O Al W O O W O", "tags": "11101000101010011001111111101001000111111101001000110011101000000100001011211122222121222121112122121111212211212121222222112212221211111211211211111111111111111111111111", "positions_angstrom": [[4.374, 1.881, 10.469], [2.326, 7.957, 10.32], [7.159, 0.03, 10.242], [7.817, 4.798, 8.263], [9.148, 6.86, 12.051], [1.522, 1.25, 6.512], [5.402, 3.393, 8.006], [4.64, 0.647, 6.643], [4.508, 8.153, 15.004], [2.52, 8.545, 5.692], [4.253, 4.469, 10.084], [1.077, 5.396, 6.992], [4.326, 0.481, 9.684], [9.558, 6.74, 8.224], [8.636, 4.002, 7.106], [9.427, 0.918, 9.29], [2.19, 8.314, 11.89], [3.071, 0.876, 6.398], [10.462, 2.067, 8.865], [1.617, 9.872, 12.162], [1.056, 7.494, 12.699], [7.724, 6.978, 9.875], [6.476, 0.164, 12.806], [9.53, 5.284, 11.915], [4.799, 3.746, 15.385], [1.07, 7.09, 14.278], [6.286, 9.849, 11.458], [1.106, 8.886, 6.409], [8.681, 4.582, 13.102], [4.436, 5.568, 6.011], [0.708, 10.421, 5.949], [0.623, 2.761, 10.192], [4.964, 9.688, 6.009], [10.241, 6.297, 6.804], [1.336, 2.779, 5.906], [7.177, 0.773, 16.19], [3.977, 7.101, 13.921], [8.949, 1.044, 11.874], [4.244, 3.298, 11.241], [8.736, 0.188, 10.524], [3.594, 8.001, 12.604], [9.215, 4.906, 10.372], [2.011, 4.146, 6.539], [1.724, 0.406, 14.779], [1.316, 8.785, 8.036], [4.153, 4.334, 8.49], [2.731, 3.344, 11.809], [5.995, 3.208, 6.481], [0.04, 7.7, 6.026], [4.352, 5.691, 7.631], [0.668, 8.331, 15.232], [6.905, 8.377, 11.802], [7.597, 3.036, 6.376], [9.241, 5.176, 6.137], [2.873, 10.326, 9.398], [1.154, 3.265, 11.634], [8.268, 7.858, 11.119], [9.753, 3.099, 7.847], [9.235, 9.128, 10.748], [5.626, 4.54, 5.616], [3.855, 8.33, 7.931], [4.02, 8.399, 6.301], [4.667, 7.1, 5.565], [5.421, 1.825, 5.877], [1.115, 1.322, 8.057], [4.849, 9.841, 10.741], [2.792, 3.655, 7.892], [5.012, 0.698, 8.227], [2.661, 8.774, 8.953], [3.067, 4.83, 5.497], [0.545, 4.7, 12.053], [8.626, 5.834, 9.192], [2.562, 8.104, 17.208], [4.838, 3.637, 18.086], [2.166, 1.718, 24.114], [0.181, 7.688, 18.096], [2.14, 1.136, 18.653], [8.883, 2.846, 20.208], [7.416, 8.116, 23.687], [2.164, 5.529, 22.592], [0.415, 8.117, 23.69], [0.416, 2.865, 23.689], [7.416, 6.642, 22.299], [9.352, 0.008, 20.311], [0.415, 9.367, 22.105], [5.305, 3.494, 12.426], [0.416, 1.394, 22.3], [5.666, 6.971, 24.113], [0.416, 4.117, 22.107], [3.988, 9.073, 19.987], [9.163, 9.41, 24.061], [0.766, 10.139, 18.055], [2.116, 4.894, 20.31], [0.512, 2.285, 18.911], [9.164, 1.718, 24.113], [4.957, 8.219, 18.242], [3.916, 8.115, 23.691], [7.414, 1.393, 22.299], [4.08, 4.138, 19.959], [5.665, 5.529, 22.591], [8.175, 3.039, 17.745], [0.279, 5.252, 18.551], [5.372, 0.027, 20.475], [9.607, 10.408, 13.986], [2.165, 6.969, 24.116], [8.714, 5.724, 16.609], [5.664, 0.28, 22.589], [9.165, 6.969, 24.115], [6.008, 2.886, 20.206], [2.152, 7.921, 19.982], [3.913, 4.115, 22.108], [0.4, 9.097, 19.934], [7.415, 9.366, 22.104], [2.008, 6.463, 18.471], [3.913, 9.365, 22.106], [2.741, 2.046, 16.916], [2.163, 9.41, 24.064], [2.164, 0.28, 22.59], [0.416, 6.644, 22.3], [9.165, 0.281, 22.588], [5.665, 1.72, 24.114], [5.664, 4.161, 24.066], [5.725, 7.949, 20.42], [7.225, 0.459, 19.037], [7.415, 2.865, 23.69], [3.915, 1.393, 22.301], [7.503, 1.494, 14.797], [3.915, 6.642, 22.303], [7.413, 4.116, 22.106], [2.162, 4.16, 24.066], [9.07, 6.411, 18.647], [9.166, 5.53, 22.591], [7.445, 9.194, 20.013], [3.965, 6.103, 19.09], [3.431, 2.253, 19.686], [9.028, 1.458, 18.585], [5.421, 1.511, 18.919], [9.165, 4.159, 24.063], [2.109, -0.034, 20.399], [6.573, 3.968, 16.999], [5.666, 9.411, 24.063], [0.158, 3.931, 20.042], [4.452, 9.147, 16.623], [3.915, 2.865, 23.691], [9.036, 4.834, 15.012], [0.714, 0.419, 13.397], [5.719, 6.0, 17.146], [8.61, 0.46, 16.907], [6.144, 1.841, 16.986], [2.123, 3.612, 14.747], [5.632, 4.377, 13.889], [10.462, 5.934, 14.535], [9.194, 7.984, 20.122], [8.024, 0.728, 13.352], [3.887, -0.018, 18.278], [7.471, 3.958, 20.291], [7.11, 4.395, 15.0], [0.729, 2.123, 12.771], [9.104, 5.315, 20.468], [2.562, 6.506, 14.524], [5.763, 5.358, 20.486], [5.03, 5.959, 13.637], [9.805, 3.398, 15.46], [7.376, 7.683, 18.535], [0.951, 8.76, 16.882], [3.112, 3.629, 16.117], [6.177, 9.988, 16.223], [7.306, 5.116, 18.776], [5.83, 6.532, 18.853], [2.538, 5.028, 17.098]]}, "run_times": ["melt and quench of 2 cells with the learned potential PET-MAD, 64 runs (170 atoms): 2,884 to 5,459 s each on 4 vCPUs (AMD EPYC).", "r²SCAN relaxation, 127 runs (170 atoms): 126 to 1,342 s each on 16 vCPUs (AMD EPYC, Intel Xeon).", "HSE06 single point, 4 runs (170 atoms): 478 to 1,537 s each on 16 vCPUs (AMD EPYC, Intel Xeon)."]}